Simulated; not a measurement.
{"formula": "HgSb4Se7", "space_group": "P-3m1", "property": "effective masses", "method": {"name": "r²SCAN+rVV10 without spin–orbit coupling or phonons, as the bare bands' conductivity masses, averaged over each edge's carriers at 300 K", "program": "The DFT code and BoltzTraP2 26.3.1", "known_error": "In our tests against HSE06 with spin–orbit coupling, r²SCAN's mean masses were 8% off for the electrons of 12 semiconductors and 13% off for the holes of nine, which were mostly too light."}, "notes": ["A carrier's mass is the harmonic mean over directions.", "The distance to the next band is the least at one k-point, among the states within 0.1 eV of the edge.", "A density-of-states mass gives the effective density of states at 300 K, and can lie under the conductivity mass where a band isn't parabolic.", "Spin–orbit coupling on its heavy atoms can change the masses markedly.", "The remaining notes are on the crystal's structure and ground state.", "The ground state's two gaps alone don't show whether spin–orbit coupling has inverted the bands."], "caution": "Some of these results are doubtful; see the notes after them.", "values": {"electron_mass_mₑ": 0.14, "electron_masses_by_direction_mₑ": {"in the ab plane": 0.13, "along c": 0.17}, "electron_density_of_states_mass_mₑ": 0.13, "effective_density_of_conduction_states_at_300_K_per_cm3": 1.1e+18, "conduction_bottom_at": "Γ", "distance_to_the_next_conduction_band_eV": 0.26, "hole_mass_mₑ": 0.39, "hole_masses_by_direction_mₑ": {"in the ab plane": 0.59, "along c": 0.23}, "hole_density_of_states_mass_mₑ": 0.46, "effective_density_of_valence_states_at_300_K_per_cm3": 7.9e+18, "valence_top_at": "Γ", "distance_to_the_next_valence_band_eV": 0.29}, "structure": {"cell": {"a": 4.057, "c": 22.287}, "sites": [["Hg", "1a", 0, 0, 0], ["Sb", "2d", "1/3", "2/3", 0.1551], ["Sb", "2d", "1/3", "2/3", 0.4163], ["Se", "1b", 0, 0, 0.5], ["Se", "2c", 0, 0, 0.2229], ["Se", "2d", "1/3", "2/3", 0.6525], ["Se", "2d", "1/3", "2/3", 0.9277]], "relaxed_in": "r²SCAN+rVV10", "starting_structure": "a calculated one, made by putting other elements into a structure from the Materials Project or the Crystallography Open Database and relaxing it with the learned potential PET-OMat"}, "ground_state": {"method": "r²SCAN+rVV10", "program": "dft", "energy_above_hull_meV_per_atom": 29, "magnetic_order": "none"}, "notes_on_the_results": {"notes": ["Spin–orbit coupling may invert these bands, which would make these masses false.", "The remaining notes are on the crystal's structure and ground state.", "In r²SCAN+rVV10, a gap as narrow as this crystal's is often half the real one, or less."]}, "run_times": {"this_property": ["r²SCAN+rVV10 single point with band energies, 6 runs (12 atoms, 144 k-points): from 13 s (bands at 28 k-points) to 38 s (bands at 320 k-points) on 16 vCPUs (Intel Xeon), summing to 2.3 min.", "BoltzTraP2, band interpolation and Boltzmann transport (12 atoms, 4 bands, 507 irreducible k-points): 18 s on 4 vCPUs (AMD EPYC).", "Together these used 39 vCPU-minutes."]}}